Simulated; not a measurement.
{"conductor": "Mo (bcc)", "grain_boundary": "asymmetric 52.2° boundary (3 -4 0)/(2 -11 10) (Σ75)", "guest": "O", "series": ["One O atom in each repeat of the asymmetric 52.2° boundary (3 -4 0)/(2 -11 10) (Σ75) of Mo (bcc)"], "method_of_the_energies": "Plane-wave PAW DFT in our DFT code, at 0 K, without vibrations or spin–orbit coupling. The periodic cell has 296 atoms, and two boundaries about 16 Å apart, which an inversion makes alike. r²SCAN relaxed its atoms (to 0.015 eV/Å, on a coarser mesh, and without the program's test for saddles) and its third vector. The energies are single points on a mesh of 14 k-points in the whole zone, in a single layer along the normal, with a Gaussian smearing of 0.15 eV extrapolated to none, and with the search for lower electronic states on. Those in PBEsol and RPBE are on r²SCAN's structures, scaled evenly to each method's own bulk volume. The plane waves fade out smoothly around 540 eV in r²SCAN, 510 eV in PBEsol and 510 eV in RPBE. The segregation energy is the cost of moving the guest to the boundary from the perfect crystal, so a negative one favours the boundary. In the perfect crystal the guest has the lowest of 3 forms that r²SCAN relaxed, in holes that a learned potential proposed or in an atom's place. That cell is fixed, and has 144 sites and 64 k-points. Any of the host's atoms that are gained or lost count at the bulk's energy. The clean boundary has the same cutoffs and k-points.", "method_of_the_resistance": "Landauer transmission at zero bias between two semi-infinite perfect crystals, from plane-wave PAW DFT in our DFT code, in r²SCAN, PBEsol and LAK (the meta-GGA of Lebeda, Aschebrock and Kümmel), all on one structure. The junction's potential comes from a slab of 437 atoms, with about 15 Å or more of each crystal, k-points that span 38 Å or more, a Gaussian smearing of 0.1 eV and no search for lower electronic states. Each crystal's potential comes from a bulk run of its own. The plane waves fade out smoothly around 540 eV in r²SCAN, 510 eV in PBEsol and 570 eV in LAK. The conductance per area, G, is averaged over the electrons' energies at 300 K, with the atoms at rest, and is summed over 32 inequivalent k-points in r²SCAN, on a fixed mesh of 10×6. With G₁ and G₂ the perfect crystals' ballistic conductances, the specific resistance is 1/G − (1/G₁ + 1/G₂)/2, a formula that takes the arriving electrons' directions to be randomised. 1 fΩ m² is 10⁻¹⁵ Ω m². The junction is one boundary of the periodic cell, cut midway to the next on each side, and not relaxed again. The program's second, refined self-consistent run was left out.", "structure_found_by": "The clean boundary is the lowest that r²SCAN relaxed after a search on learned potentials. The learned potential PET-MAD relaxed one O atom in each of 250 of the boundary's holes, which gave 142 unlike sites that lie within 4 Å of its plane and beside a disturbed atom. This series takes that potential's three lowest, and others spread evenly over its ranks. This one was number 119 from the lowest, and r²SCAN relaxed it, with no annealing. The guests repeat with the cell.", "tests": "For three lone O and C atoms at such boundaries in Ru and Cu, finer meshes at the boundary changed the segregation energy by at most 0.025 eV (2.5%). A finer sum over k-points, with 15 Å of each crystal in place of 11, changed the added resistance by at most 3% of itself. Thicker grains weren't tested with a guest. Without one, grains about 1.7 times as thick changed the resistance by 7% in MoSi2, by 4% in Cu and by under 2% in seven other conductors. On 15 ordered grain boundaries in 11 conductors, 25 Å of each crystal in the slab changed the resistance by at most 0.5%. As a second code, SIESTA with TBtrans repeated 21 of our smaller general boundaries and faults in PBEsol, on the same structures and by the same formula. Of those, 9 had guests, and all were drawn at random. Our DFT code's whole resistance differed from SIESTA's by a median 0.9%, and by at most 19%.", "lab_check": "We found no usable measurement of what a known amount of an impurity adds to a boundary's resistance. On elemental metals' clean boundaries this method missed its lab check, as in earlier studies, since real polycrystals resisted up to several times as much. These energies haven't been compared with measurements.", "geometry": {"chosen": "At random, from the boundaries with unlike planes on the two sides that fit a small periodic cell, are turned by over 15° and lie over 10° from a symmetric one, leaving out those near Σ3 to Σ11. It stands for a general boundary, but isn't a draw from a real film's.", "lower grain": {"plane": "(3 -4 0)", "along_x": "[0 0 -1]"}, "upper grain": {"plane": "(2 -11 10)", "along_x": "[-1 -2 -2]"}, "disorientation_deg": 52.2, "that_smallest_equivalent_rotation's_axis_from_the_boundary's_normal_deg": 90, "sigma": 75, "largest_strain_of_either_grain_in_the_plane_percent": 0.0, "r²SCAN_lattice_constants_A": [3.151, 3.151, 3.151]}, "guests_per_nm2": 0.67, "segregation_energy_eV": {"r²SCAN": -0.77, "PBEsol": -0.87, "RPBE": -0.83}, "resistance": {"r²SCAN": {"specific_resistance_fOhm_m2": 0.974, "conductance_per_fOhm_m2": 0.5485, "perfect_crystal's_ballistic_conductance_per_fOhm_m2": {"lower grain": 1.19, "upper grain": 1.17}, "percent_of_channels_reflected": {"lower grain": 53.8, "upper grain": 53.1}, "percent_that_must_reflect_for_want_of_a_channel_at_the_same_wavevector_of_this_cell": {"lower grain": 6.0, "upper grain": 4.0}, "change_in_the_resistance_on_every_other_k_point_percent": 1.0}, "PBEsol": {"specific_resistance_fOhm_m2": 0.934, "conductance_per_fOhm_m2": 0.5693, "perfect_crystal's_ballistic_conductance_per_fOhm_m2": {"lower grain": 1.22, "upper grain": 1.21}, "percent_of_channels_reflected": {"lower grain": 53.5, "upper grain": 52.8}, "percent_that_must_reflect_for_want_of_a_channel_at_the_same_wavevector_of_this_cell": {"lower grain": 5.0, "upper grain": 4.0}, "change_in_the_resistance_on_every_other_k_point_percent": 1.1}, "LAK": {"specific_resistance_fOhm_m2": 1.03, "conductance_per_fOhm_m2": 0.5238, "perfect_crystal's_ballistic_conductance_per_fOhm_m2": {"lower grain": 1.15, "upper grain": 1.13}, "percent_of_channels_reflected": {"lower grain": 54.3, "upper grain": 53.5}, "percent_that_must_reflect_for_want_of_a_channel_at_the_same_wavevector_of_this_cell": {"lower grain": 6.0, "upper grain": 4.0}, "change_in_the_resistance_on_every_other_k_point_percent": 0.9}}, "its_range_across_methods_as_percent_of_their_mean": 9.7, "resistivity_that_one_such_boundary_across_a_line_every_10_nm_would_add_uOhm_cm": {"r²SCAN": 9.74, "PBEsol": 9.34, "LAK": 10.3}, "the_clean_boundary": {"r²SCAN_energy_J_m2": 2.03, "specific_resistance_fOhm_m2": {"r²SCAN": 0.945, "PBEsol": 0.906, "LAK": 0.999}}, "added_resistance": {"fOhm_m2": {"r²SCAN": 0.029, "PBEsol": 0.028, "LAK": 0.03}, "as_percent_of_the_clean": {"r²SCAN": 3.1, "PBEsol": 3.1, "LAK": 3.0}, "agreement": "Every method has the resistance rise.", "fOhm_m2_on_every_other_k_point": {"r²SCAN": 0.043, "PBEsol": 0.038, "LAK": 0.042}}, "the_boundary": {"about": "In r²SCAN, against the perfect crystal with as many atoms. An atom is disturbed if its dozen or so nearest neighbours lie, as a root mean square, over 0.27 Å from their places on either side. Those counts, the distances and the holes are of the host's atoms alone. A guest's neighbours reach to 1.25 times its shortest bond to another element, allowing for the atoms' sizes.", "guests": [{"height_over_the_boundary's_plane_A": -2.9, "neighbours_A": [["Mo", 1.99], ["Mo", 2.01], ["Mo", 2.05], ["Mo", 2.19], ["Mo", 2.21]], "Voronoi_volume_A3": 11.2, "Bader_charge_e": -1.25}], "the_guest_in_the_bulk": {"sort": "an added atom", "neighbours_A": [["Mo", 1.94], ["Mo", 1.94], ["Mo", 2.12], ["Mo", 2.2], ["Mo", 2.28], ["Mo", 2.42]], "Voronoi_volume_A3": 9.8, "Bader_charge_e": -1.28}, "farthest_that_a_host_atom_moved_A": 0.67, "with_the_guests": {"repeat's_area_A2": 148.9, "excess_volume_A3_per_A2": 0.28, "disturbed_atoms_per_nm2": 34.9, "thickness_of_their_layer_A": 6.1, "change_in_pairs_within_3.8_A_per_nm2": {"Mo–Mo": -8.1}, "shortest_distances_A": {"Mo–Mo": {"here": 2.41, "in_the_bulk": 2.73}}, "roomiest_hole's_distance_to_its_atoms_A": {"here": 2.26, "in_the_bulk": 1.76}}, "clean": {"repeat's_area_A2": 148.9, "excess_volume_A3_per_A2": 0.23, "disturbed_atoms_per_nm2": 31.6, "thickness_of_their_layer_A": 5.2, "change_in_pairs_within_3.8_A_per_nm2": {"Mo–Mo": -7.4}, "shortest_distances_A": {"Mo–Mo": {"here": 2.39, "in_the_bulk": 2.73}}, "roomiest_hole's_distance_to_its_atoms_A": {"here": 2.23, "in_the_bulk": 1.76}}}, "structure": {"repeat_in_the_plane_A": [[9.4523, 0.0, 0.0], [-3.1508, 15.7539, 0.0]], "lower_crystal": {"fills_the_heights_below_A": -0.158, "vectors_A": [[-3.1508, 0.0, 0.0], [0.0, -15.7539, 0.0], [1.5754, -2.2055, 0.3151]], "atoms_A": [["Mo", 4.726, 7.877, 0.0]]}, "atoms_between_A": [["Mo", 1.584, 7.879, -0.006], ["Mo", -1.575, 7.877, 0.0], ["Mo", 4.718, 7.874, 0.006], ["Mo", 6.325, 5.666, 0.292], ["Mo", 0.03, 5.666, 0.303], ["Mo", 3.17, 5.665, 0.304], ["Mo", 1.619, 3.456, 0.599], ["Mo", 7.915, 3.458, 0.61], ["Mo", 4.761, 3.458, 0.611], ["Mo", 3.173, 1.246, 0.926], ["Mo", 6.316, 1.253, 0.933], ["Mo", 0.016, 1.249, 0.935], ["Mo", -1.596, 14.804, 1.276], ["Mo", 4.703, 14.812, 1.28], ["Mo", 1.553, 14.809, 1.289], ["Mo", 6.255, 12.623, 1.6], ["Mo", -0.044, 12.627, 1.602], ["Mo", 3.102, 12.624, 1.611], ["Mo", 1.536, 10.436, 1.893], ["Mo", -1.627, 10.41, 1.893], ["Mo", 4.676, 10.415, 1.909], ["Mo", 0.031, 8.202, 2.162], ["Mo", 6.274, 8.191, 2.202], ["Mo", 3.16, 8.182, 2.205], ["Mo", 7.937, 5.969, 2.466], ["Mo", 1.622, 5.969, 2.518], ["Mo", 4.769, 5.979, 2.521], ["Mo", 6.358, 3.799, 2.792], ["Mo", 0.1, 3.776, 2.801], ["Mo", 3.224, 3.796, 2.804], ["Mo", 1.627, 1.55, 3.092], ["Mo", 4.773, 1.559, 3.106], ["Mo", 7.916, 1.553, 3.113], ["Mo", 6.246, 15.102, 3.51], ["Mo", -0.046, 15.1, 3.537], ["Mo", 3.087, 15.116, 3.56], ["Mo", -1.664, 12.936, 3.814], ["Mo", 4.64, 12.971, 3.837], ["Mo", 1.487, 12.985, 3.864], ["Mo", -0.089, 10.745, 4.065], ["Mo", 6.216, 10.737, 4.077], ["Mo", 3.072, 10.73, 4.092], ["Mo", -1.586, 8.445, 4.3], ["Mo", 1.621, 8.533, 4.317], ["Mo", 4.692, 8.496, 4.434], ["O", 8.133, 6.254, 4.49], ["Mo", 3.188, 6.266, 4.792], ["Mo", 6.17, 6.269, 4.829], ["Mo", 8.064, 4.128, 5.02], ["Mo", 4.862, 4.083, 5.031], ["Mo", 1.757, 4.048, 5.056], ["Mo", 0.145, 1.877, 5.17], ["Mo", 6.443, 1.912, 5.174], ["Mo", 3.297, 1.857, 5.182], ["Mo", 0.485, 6.304, 5.362], ["Mo", -1.746, 15.397, 5.751], ["Mo", 4.475, 15.362, 5.917], ["Mo", 6.092, 13.293, 6.111], ["Mo", 2.897, 13.206, 6.141], ["Mo", -0.244, 13.219, 6.168], ["Mo", 1.391, 10.994, 6.217], ["Mo", 1.327, 15.38, 6.223], ["Mo", 4.552, 11.069, 6.223], ["Mo", -1.77, 11.012, 6.228], ["Mo", -0.082, 8.728, 6.31], ["Mo", 6.279, 8.706, 6.493], ["Mo", 3.154, 8.693, 6.635], ["Mo", 4.978, 6.521, 7.191], ["Mo", 8.244, 1.873, 7.225], ["Mo", 3.509, 4.215, 7.273], ["Mo", 2.03, 1.843, 7.288], ["Mo", 6.711, 4.387, 7.309], ["Mo", 5.208, 2.127, 7.326], ["Mo", 0.311, 4.105, 7.331], ["Mo", 1.863, 6.298, 7.513], ["Mo", -1.329, 6.636, 7.728], ["Mo", 1.11, 8.818, 8.406], ["Mo", -1.559, 9.474, 8.455], ["Mo", 2.669, 11.03, 8.467], ["Mo", 5.252, 10.148, 8.467], ["Mo", 4.225, 13.201, 8.51], ["Mo", 6.81, 12.381, 8.519], ["Mo", -0.018, 11.691, 8.528], ["Mo", 1.515, 13.898, 8.62], ["Mo", -1.118, 14.678, 8.622], ["Mo", 5.714, 15.383, 8.756], ["Mo", 6.209, 0.291, 8.981], ["Mo", 3.515, 1.007, 9.246], ["Mo", 0.758, 1.892, 9.428], ["Mo", 7.607, 2.684, 9.482], ["Mo", 4.989, 3.341, 9.588], ["Mo", 2.346, 4.056, 9.614], ["Mo", -0.271, 4.881, 9.723], ["Mo", 3.966, 6.237, 9.795], ["Mo", 6.524, 5.544, 9.81], ["Mo", 1.391, 6.967, 10.169], ["Mo", 5.649, 8.379, 10.238], ["Mo", -1.19, 7.722, 10.255], ["Mo", 3.094, 9.176, 10.426], ["Mo", 0.466, 9.998, 10.617], ["Mo", 7.284, 10.702, 10.665], ["Mo", 4.669, 11.423, 10.696], ["Mo", 2.044, 12.19, 10.782], ["Mo", -0.614, 12.921, 10.833], ["Mo", 6.217, 13.649, 10.888], ["Mo", 3.588, 14.369, 10.996], ["Mo", 0.93, 15.07, 11.132], ["Mo", 1.424, 0.05, 11.266], ["Mo", 8.229, 0.783, 11.378], ["Mo", 5.603, 1.513, 11.499], ["Mo", 2.956, 2.248, 11.635], ["Mo", 0.317, 3.011, 11.752], ["Mo", 7.145, 3.733, 11.85], ["Mo", 4.507, 4.474, 11.918], ["Mo", 1.912, 5.197, 12.044], ["Mo", -0.727, 5.931, 12.178], ["Mo", 6.12, 6.669, 12.246], ["Mo", 3.533, 7.414, 12.361], ["Mo", 0.917, 8.154, 12.517], ["Mo", -1.714, 8.896, 12.605], ["Mo", 5.147, 9.628, 12.69], ["Mo", 2.549, 10.378, 12.796], ["Mo", -0.095, 11.132, 12.906], ["Mo", 6.725, 11.87, 12.982], ["Mo", 4.109, 12.592, 13.066], ["Mo", 1.471, 13.32, 13.17], ["Mo", -1.172, 14.057, 13.268], ["Mo", 5.642, 14.779, 13.37], ["Mo", 3.005, 15.503, 13.483], ["Mo", 3.523, 0.484, 13.599], ["Mo", 0.876, 1.213, 13.709], ["Mo", 7.693, 1.944, 13.82], ["Mo", 5.067, 2.68, 13.93], ["Mo", 2.447, 3.417, 14.036], ["Mo", -0.183, 4.152, 14.146], ["Mo", 6.636, 4.887, 14.246], ["Mo", 4.032, 5.628, 14.345], ["Mo", 1.42, 6.363, 14.462], ["Mo", -1.206, 7.101, 14.573], ["Mo", 5.632, 7.843, 14.673], ["Mo", 3.031, 8.587, 14.782], ["Mo", 0.411, 9.33, 14.89], ["Mo", 7.231, 10.065, 14.991], ["Mo", 4.618, 10.805, 15.092], ["Mo", 1.997, 11.544, 15.193], ["Mo", -0.636, 12.277, 15.298], ["Mo", 6.186, 13.008, 15.399], ["Mo", 3.553, 13.739, 15.5], ["Mo", 0.918, 14.469, 15.608], ["Mo", -1.719, 15.196, 15.717]], "upper_crystal": {"fills_the_heights_above_A": 15.769, "vectors_A": [[-9.4523, 0.0, 0.0], [3.1508, -15.7539, 0.0], [-2.6256, 0.7352, 0.105]], "atoms_A": [["Mo", 1.432, -0.558, 15.717]]}}, "run_times": ["relaxations of the guest in the boundary's holes, on the learned potential PET-MAD (296 atoms): 1,130 s on 32 vCPUs (AMD EPYC).", "r²SCAN relaxation of the boundary with its guest, in our DFT code (296 atoms): 33 s on one H200.", "r²SCAN single points of the grains' perfect crystals, in our DFT code, 2 runs (1 atoms): 7 to 11 s each on one H200.", "r²SCAN relaxation of the clean boundary, in our DFT code (294 atoms): 13 s on one H200.", "relaxations of the guest in the perfect crystal's holes, on the learned potential PET-MAD (145 atoms): 72 s on 32 vCPUs (AMD EPYC).", "r²SCAN relaxation of the guest in the perfect crystal, in our DFT code, 3 runs (144 to 145 atoms): 22 to 33 s each on one H200.", "r²SCAN single point of the perfect supercell, in our DFT code, 2 runs (144 atoms): 8 to 79 s each on one H200.", "r²SCAN single point of the guest in the perfect crystal, in our DFT code (145 atoms): 90 s on one H200.", "PBEsol relaxation of the bulk, in our DFT code (1 atoms): 7 s on 16 vCPUs (AMD EPYC).", "PBEsol single point of the guest in the perfect crystal, in our DFT code (145 atoms): 57 s on one H200.", "PBEsol single point of the perfect supercell, in our DFT code (144 atoms): 38 s on one H200.", "RPBE relaxation of the bulk, in our DFT code (1 atoms): 9 s on 16 vCPUs (AMD EPYC).", "RPBE single point of the guest in the perfect crystal, in our DFT code (145 atoms): 58 s on one H200.", "RPBE single point of the perfect supercell, in our DFT code (144 atoms): 38 s on one H200.", "r²SCAN single point of the bicrystal with its guests, in our DFT code (296 atoms): 176 s on one H200.", "PBEsol single point of the bicrystal with its guests, in our DFT code (296 atoms): 87 s on one H200.", "PBEsol single points of the grains' perfect crystals, in our DFT code (1 atoms): 12 s on one H200.", "RPBE single point of the bicrystal with its guests, in our DFT code (296 atoms): 101 s on one H200.", "RPBE single points of the grains' perfect crystals, in our DFT code (1 atoms): 12 s on one H200.", "r²SCAN single point of the bicrystal, in our DFT code (294 atoms): 154 s on one H200.", "PBEsol single point of the bicrystal, in our DFT code (294 atoms): 83 s on one H200.", "RPBE single point of the bicrystal, in our DFT code (294 atoms): 97 s on one H100.", "r²SCAN transmission in our DFT code, 2 runs (436 to 437 atoms): 521 to 537 s each on one H200.", "PBEsol transmission in our DFT code, 2 runs (436 to 437 atoms): 451 to 473 s each on one H200.", "LAK transmission in our DFT code, 2 runs (436 to 437 atoms): 586 to 591 s each on one H200.", "r²SCAN relaxation of the boundary with its guests taken out again, in our DFT code (294 atoms): 27 s on one H200."]}